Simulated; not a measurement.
{"formula": "YbYV2O8", "space_group": "I-4m2", "property": "refractive index and optical absorption", "method": {"name": "r²SCAN by independent particles, moved to HSE06's gap, without excitons, local fields, phonons or spin–orbit coupling", "program": "dft", "known_error": "We have no test on compounds of ytterbium, and in our tests on 54 other crystals with direct gaps over 1.2 eV, it missed the refractive index measured below the gap by 3% on average."}, "notes": ["Spin–orbit coupling, which is left out, splits a partly filled f shell, and may change the gap and this spectrum markedly.", "The onsets share the error of HSE06's gap. We have no test on such magnets, and in our tests on 44 magnetic insulators of 3d metals HSE06 missed the measured gap by 0.7 eV on average.", "The remaining notes are on the crystal's structure and ground state.", "r²SCAN binds trivalent Yb too weakly, by about 0.6 eV for each Yb atom beyond its usual error, and divalent YbCl₂ by 0.4, in our tests against measurement. It also puts Yb's filled 4f levels too high, which narrows the gap of a compound of divalent Yb or closes it.", "Beside the open 4f shell of trivalent Ce, Eu or Yb, the gap in r²SCAN usually opens at the 4f levels, and was 4 to 8 times too narrow in our tests on five oxides.", "With spin–orbit coupling a gap in r²SCAN is usually too narrow, so it needn't be nearer the real one than the gap without.", "r²SCAN can choose the wrong magnetic order, or give one to a crystal that really has none."], "caution": "Some of these results are doubtful; see the notes after them.", "structure": {"cell": {"a": 7.089, "c": 6.255}, "sites": [["Yb", "2a", 0, 0, 0], ["Y", "2c", 0, 0.5, 0.25], ["V", "2b", 0, 0, 0.5], ["V", "2d", 0, 0.5, 0.75], ["O", "8i", 0.184, 0, 0.6755], ["O", "8i", 0.314, 0, 0.0765]], "relaxed_in": "r²SCAN", "starting_structure": "a guess, made by putting other elements into another crystal's structure, and relaxing or resizing it with learned potentials"}, "values": {"refractive_index_at_long_wavelengths": 1.9, "electronic_permittivity": 3.6, "refractive_index_at_589_nm": 1.92, "refractive_index_at_589_nm_by_polarisation": {"across c": 1.87, "along c": 2.02}, "birefringence_at_long_wavelengths": 0.141, "birefringence_at_589_nm": 0.149, "abbe_number": 50, "onset_of_direct_absorption_at_1_per_μm_eV": 4.51, "onset_above_band_gap_eV": 0.02, "onset_of_direct_absorption_at_10_per_μm_eV": 7.36, "direct_absorption_at_589_nm_per_μm": 0, "efficiency_of_an_ideal_solar_cell_0.5_μm_thick_by_direct_absorption_percent": 0.0}, "ground_state": {"method": "r²SCAN", "program": "dft", "energy_above_hull_meV_per_atom": 1, "magnetic_order": "antiferromagnetic", "kind_of_order_is_decided_in_this_method": false}, "notes_on_the_results": {"notes": ["The shift to HSE06's gap, of 3.48 eV, is probably set by d or f levels. It would then be false for the other transitions, and this spectrum far from the real one.", "Every transition is moved up by 3.48 eV, which makes the least direct gap 4.49 eV, as in HSE06. That is also its band gap.", "The transition across r²SCAN's least direct gap is forbidden or nearly so: its Kane energy 2|p|²/m is under 0.01 eV. No transition at that point up to 3.0 eV higher has a mean Kane energy of 1 eV.", "Some polarisation reaches 1 per μm at 4.50 eV, and at 5.51 eV all of them do, a spread of 1.01 eV. By axis, it is first reached at 4.52 eV across c and 4.50 eV along c. In between, the strongest absorption falls back to 1.1 per μm, at 5.38 eV.", "Up to 11 eV, the mean ε₂, smoothed by 0.1 eV, has peaks of 0.26 at 4.8 eV, 5.5 at 7.9 eV and 6.2 at 10.5 eV.", "The shift exceeds the gap that it corrects, so the strength of the absorption near the edge is uncertain. Where that absorption is strong, the index is uncertain too, even at long wavelengths. In a magnet one shift for all transitions is crude, and those within an ion's own shell, which colour many such crystals, are missing. r²SCAN misplaces the f levels of Yb, so the transitions from or to them are unreliable.", "The order of its spins splits polarisations that the given structure makes alike, so the spread of the onsets is unsure, and the birefringence may owe something to that order.", "The remaining notes are on the crystal's structure and ground state.", "The magnetic order is undecided, since the states that were compared may fill their orbitals differently."]}, "run_times": {"this_property": ["HSE06 single point with band energies (24 atoms, 24 k-points, bands at 7 k-points, spin-polarised): 6.8 min on 16 vCPUs (Intel Xeon).", "r²SCAN single point with independent-particle optics, 2 runs (24 atoms, 120 k-points, spin-polarised): 63 s (1 k-point for the optics, 71 empty bands) and 16 min (109 empty bands, k·p interpolation between the k-points) on 16 vCPUs.", "Together these used 6.5 vCPU-hours."]}}